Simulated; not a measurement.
{"series": "CHCHC* → CCHC* + H*, on the clean faces of conductors", "what_changes": "the face", "about": "These values are gathered from the members' own records, and the series may have further members that aren't given here. A pair of members is compared in the methods that have both. The methods disagree on it if two put it in opposite orders, each by more than any stated margin, and it's otherwise too close to tell if one is within that margin. Signs are counted likewise. A percentage is null where the mean size is within the margin. Agreement between methods doesn't show that they're right.", "quantities": [{"quantity": "the reaction's energy, in eV", "methods_and_checks": ["Plane-wave PAW DFT. rev-vdW-DF2 made the structures and vibrations, from starts that learned potentials proposed, and r²SCAN+rVV10, optB88-vdW and RPBE are single points on those structures. optB88-vdW is close kin to rev-vdW-DF2, so their agreement shows little, and RPBE has no dispersion, so it binds large fragments too weakly. A star marks what is adsorbed. Each fragment is alone in its cell on a clean face, where a film that grows is crowded and rough. Energies are electronic, with no zero-point energy unless they say so. Against 9 binding energies of H, O and small molecules on Ru, Rh and Ir, derived from measurements, the mean absolute error was 0.33 eV (29% of the mean size) in rev-vdW-DF2, 0.49 (43%) in r²SCAN+rVV10, 0.33 (29%) in optB88-vdW and 0.29 (25%) in RPBE. In rev-vdW-DF2, all of them were too strong. RPBE's error is mostly that of NH₃ and two alkanes, which it binds too weakly or not at all. In rev-vdW-DF2, 7 differences between them of over 0.2 eV (0.61 on average) were 25% off, and 100% had the right sign. So rev-vdW-DF2 missed our pass mark (0.2 eV and 25%, with differences under 50% off and 85% right in sign). Trends between faces are barely tested. No measured case had a halogen, a precursor or a large ligand, or was on Mo or a compound."], "members": [{"member": "Al₃Ta(110)", "rev-vdW-DF2": 0.71, "r²SCAN+rVV10": 0.72, "optB88-vdW": 0.67, "RPBE": 0.83}, {"member": "Al₃Ti(110)", "rev-vdW-DF2": 0.21, "r²SCAN+rVV10": 0.29, "optB88-vdW": 0.2, "RPBE": 0.38}, {"member": "C54-TiSi₂(131)", "rev-vdW-DF2": 0.26, "r²SCAN+rVV10": 0.33, "optB88-vdW": 0.27, "RPBE": 0.34}, {"member": "Co(0001)", "rev-vdW-DF2": 0.1, "r²SCAN+rVV10": 0.21, "optB88-vdW": 0.15, "RPBE": 0.17}, {"member": "HfSi(210)", "rev-vdW-DF2": 0.61, "r²SCAN+rVV10": 0.67, "optB88-vdW": 0.61, "RPBE": 0.65}, {"member": "Ir(211)", "rev-vdW-DF2": 0.35, "r²SCAN+rVV10": 0.25, "optB88-vdW": 0.4, "RPBE": 0.43}, {"member": "Ni(111)", "rev-vdW-DF2": 0.14, "r²SCAN+rVV10": 0.15, "optB88-vdW": 0.19, "RPBE": 0.21}, {"member": "Rh(111)", "rev-vdW-DF2": 0.23, "r²SCAN+rVV10": 0.19, "optB88-vdW": 0.32, "RPBE": 0.29}, {"member": "Rh(211)", "rev-vdW-DF2": 0.36, "r²SCAN+rVV10": 0.32, "optB88-vdW": 0.46, "RPBE": 0.5}, {"member": "Ru(0001)", "rev-vdW-DF2": 0.09, "r²SCAN+rVV10": 0.06, "optB88-vdW": 0.17, "RPBE": 0.14}, {"member": "TiSi(210)", "rev-vdW-DF2": 0.49, "r²SCAN+rVV10": 0.54, "optB88-vdW": 0.53, "RPBE": 0.56}], "agreement": {"margin": 0.05, "all methods but RPBE": {"on_each_member's_sign": {"agree": 11, "disagree": 0}, "on_each_pair's_order": {"agree": 37, "disagree": 2, "too_close_to_tell": 16}}, "all methods": {"on_each_member's_sign": {"agree": 11, "disagree": 0}, "on_each_pair's_order": {"agree": 37, "disagree": 2, "too_close_to_tell": 16}}, "r²SCAN+rVV10 against rev-vdW-DF2": {"on_each_member's_sign": {"agree": 11, "disagree": 0}, "on_each_pair's_order": {"agree": 40, "disagree": 1, "too_close_to_tell": 14}, "mean_difference": 0.0164, "mean_absolute_difference_as_percent_of_the_mean_size": 16.9, "mean_absolute_difference_in_changes_between_members_as_percent_of_their_mean_size": 31.5}, "optB88-vdW against rev-vdW-DF2": {"on_each_member's_sign": {"agree": 11, "disagree": 0}, "on_each_pair's_order": {"agree": 45, "disagree": 0, "too_close_to_tell": 10}, "mean_difference": 0.0382, "mean_absolute_difference_as_percent_of_the_mean_size": 14.6, "mean_absolute_difference_in_changes_between_members_as_percent_of_their_mean_size": 21.6}, "RPBE against rev-vdW-DF2": {"on_each_member's_sign": {"agree": 11, "disagree": 0}, "on_each_pair's_order": {"agree": 47, "disagree": 0, "too_close_to_tell": 8}, "mean_difference": 0.0864, "mean_absolute_difference_as_percent_of_the_mean_size": 26.8, "mean_absolute_difference_in_changes_between_members_as_percent_of_their_mean_size": 18.5}}}, {"quantity": "the barrier, as the rise from the reactants to the highest of them, the top and the products, in eV", "methods_and_checks": ["Plane-wave PAW DFT. rev-vdW-DF2 made the structures and vibrations, from starts that learned potentials proposed, and r²SCAN+rVV10, optB88-vdW and RPBE are single points on those structures. optB88-vdW is close kin to rev-vdW-DF2, so their agreement shows little, and RPBE has no dispersion, so it binds large fragments too weakly. A star marks what is adsorbed. Each fragment is alone in its cell on a clean face, where a film that grows is crowded and rough. Energies are electronic, with no zero-point energy unless they say so. Against 15 barriers of small molecules on Ru, Rh, Ir and NiAl, derived from measurements (three are those of functionals that match molecular beams, one of them RPBE), the mean absolute error was 0.41 eV (46% of the mean size) in rev-vdW-DF2, 0.50 (55%) in r²SCAN+rVV10, 0.35 (39%) in optB88-vdW and 0.16 (18%) in RPBE. On average rev-vdW-DF2 put the 7 from the gas 0.56 eV (77%) too low, the 5 splittings on the surface 0.29 eV (31%) too low and the 3 recombinations 0.28 eV (22%) too high. In rev-vdW-DF2, 29 differences between them of over 0.2 eV (0.87 on average) were 58% off, and 86% had the right sign. So rev-vdW-DF2 missed our pass mark (0.2 eV and 25%, with differences under 50% off and 85% right in sign). RPBE met it. Trends between faces are barely tested. No measured case had a halogen, a precursor or a large ligand, or was on Mo or a silicide."], "members": [{"member": "Al₃Ta(110)", "rev-vdW-DF2": 1.34, "r²SCAN+rVV10": 1.38, "optB88-vdW": 1.37, "RPBE": 1.53}, {"member": "Al₃Ti(110)", "rev-vdW-DF2": 1.04, "r²SCAN+rVV10": 1.17, "optB88-vdW": 1.07, "RPBE": 1.18}, {"member": "C54-TiSi₂(131)", "rev-vdW-DF2": 0.92, "r²SCAN+rVV10": 1.04, "optB88-vdW": 0.98, "RPBE": 1.03}, {"member": "Co(0001)", "rev-vdW-DF2": 0.62, "r²SCAN+rVV10": 0.86, "optB88-vdW": 0.68, "RPBE": 0.73}, {"member": "HfSi(210)", "rev-vdW-DF2": 1.24, "r²SCAN+rVV10": 1.32, "optB88-vdW": 1.28, "RPBE": 1.25}, {"member": "Ir(211)", "rev-vdW-DF2": 1.26, "r²SCAN+rVV10": 1.23, "optB88-vdW": 1.31, "RPBE": 1.34}, {"member": "Ni(111)", "rev-vdW-DF2": 0.79, "r²SCAN+rVV10": 0.82, "optB88-vdW": 0.84, "RPBE": 0.87}, {"member": "Rh(111)", "rev-vdW-DF2": 0.75, "r²SCAN+rVV10": 0.75, "optB88-vdW": 0.84, "RPBE": 0.81}, {"member": "Rh(211)", "rev-vdW-DF2": 0.97, "r²SCAN+rVV10": 0.97, "optB88-vdW": 1.09, "RPBE": 1.13}, {"member": "Ru(0001)", "rev-vdW-DF2": 0.65, "r²SCAN+rVV10": 0.66, "optB88-vdW": 0.73, "RPBE": 0.7}, {"member": "TiSi(210)", "rev-vdW-DF2": 1.13, "r²SCAN+rVV10": 1.22, "optB88-vdW": 1.19, "RPBE": 1.13}], "agreement": {"margin": 0.05, "all methods but RPBE": {"on_each_member's_sign": {"agree": 11, "disagree": 0}, "on_each_pair's_order": {"agree": 46, "disagree": 2, "too_close_to_tell": 7}}, "all methods": {"on_each_member's_sign": {"agree": 11, "disagree": 0}, "on_each_pair's_order": {"agree": 45, "disagree": 3, "too_close_to_tell": 7}}, "r²SCAN+rVV10 against rev-vdW-DF2": {"on_each_member's_sign": {"agree": 11, "disagree": 0}, "on_each_pair's_order": {"agree": 47, "disagree": 1, "too_close_to_tell": 7}, "mean_difference": 0.0645, "mean_absolute_difference_as_percent_of_the_mean_size": 7.2, "mean_absolute_difference_in_changes_between_members_as_percent_of_their_mean_size": 29.4}, "optB88-vdW against rev-vdW-DF2": {"on_each_member's_sign": {"agree": 11, "disagree": 0}, "on_each_pair's_order": {"agree": 50, "disagree": 0, "too_close_to_tell": 5}, "mean_difference": 0.0609, "mean_absolute_difference_as_percent_of_the_mean_size": 6.3, "mean_absolute_difference_in_changes_between_members_as_percent_of_their_mean_size": 10.1}, "RPBE against rev-vdW-DF2": {"on_each_member's_sign": {"agree": 11, "disagree": 0}, "on_each_pair's_order": {"agree": 48, "disagree": 0, "too_close_to_tell": 7}, "mean_difference": 0.09, "mean_absolute_difference_as_percent_of_the_mean_size": 9.2, "mean_absolute_difference_in_changes_between_members_as_percent_of_their_mean_size": 23.5}}}]}